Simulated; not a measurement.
{"formula": "Ca3Cu2In9", "space_group": "Immm", "property": "orbital make-up of the electronic states", "method": {"name": "r²SCAN, with Löwdin's projections of the states", "program": "our DFT code", "known_error": "In our tests on 61 crystals, our DFT code and VASP agreed within 0.05 eV on a centre and 1 point on a share nine times in ten, but another choice of orbitals often changes a share by 10 to 60% of itself, and typically moves a centre by 0.1 eV, or by 0.3 for an early metal's d and 0.7 for a metal's p."}, "notes": ["Our DFT code projects the states on free atoms' orbitals, made orthogonal by Löwdin's method, and our own script averages over energy, so counts and shares are approximate.", "A shell's centre is the mean energy of the middle 80% of its filled states, over all its element's atoms, and its marks are the means around their 10% and 90% points. Its count includes its share of the bonds, so a formally empty shell has one too.", "Energies are from the Fermi level, and states are counted down to −12 eV, or −17 for In 5s and In 5p. A shell may have gaps between its marks, so its centre is a mean and needn't be a level. Weight in a distant band can pull a mark far out, and the centre too.", "Densities of states are of both spins, and are converged to about 5%, except beside narrow peaks and in dips. Those at the Fermi level are averaged over about 0.1 eV, so beside a steep edge they take in its tail.", "The rest of the states lies in shells that aren't named, such as most elements' outer s, or in no orbital, as between the atoms. Most metals' empty p shells aren't projected on, so their neighbours' counts and shares take in part of that weight.", "The empty d shell of Ca is projected on for the shares, and not for the counts.", "The d shell of Ca is wide enough to take in part of the neighbours' states, so its weight at the Fermi level can be too high.", "These states are calculated without spin–orbit coupling, which would split In 5p."], "values": {"filled_shells": {"Cu 3d": {"electrons_per_atom": 9.8, "centre_eV": -3.13, "lower_mark_eV": -3.7, "upper_mark_eV": -2.5}, "In 5s": {"electrons_per_atom": 1.2, "centre_eV": -5.96, "lower_mark_eV": -8.8, "upper_mark_eV": -1.9}, "In 5p": {"electrons_per_atom": 2.4, "centre_eV": -3.01, "lower_mark_eV": -7.1, "upper_mark_eV": -0.7}}, "states_at_the_fermi_level_per_eV_per_atom": 0.3, "mean_states_per_eV_per_atom_in_ranges_from_the_fermi_level": {"−1.5 to 0 eV": 0.39, "−0.3 to 0 eV": 0.3, "0 to 0.3 eV": 0.3, "0 to 1.5 eV": 0.35}, "shares_at_the_fermi_level_percent": {"In 5p": 51, "Ca 3d": 23, "In 5s": 14, "Cu 3d": 3, "the rest": 9}, "states_at_the_fermi_level_per_eV_per_atom_of_its_element": {"Ca 3d": 0.33, "Cu 3d": 0.071, "In 5s": 0.064, "In 5p": 0.24}}, "structure": {"cell": {"a": 4.604, "b": 10.969, "c": 13.276}, "sites": [["Ca", "2a", 0, 0, 0], ["Ca", "4i", 0, 0, 0.3097], ["Cu", "4h", 0, 0.1961, 0.5], ["In", "2d", 0.5, 0, 0.5], ["In", "8l", 0, 0.2871, 0.1333], ["In", "8l", 0, 0.3689, 0.35]], "relaxed_in": "r²SCAN", "starting_structure": "a calculated one from the Alexandria database"}, "ground_state": {"method": "r²SCAN", "program": "our DFT code", "energy_above_hull_meV_per_atom": 71, "magnetic_order": "none"}, "notes_on_the_results": {"notes": ["Within 1.5 eV of the Fermi level the density of states, per eV and atom and averaged over about 0.1 eV, is highest (0.53) at −1.30 eV. Within 1.5 eV of the Fermi level it is lowest (0.29) at −0.15 eV."]}, "run_times": {"this_property": ["Our DFT code, r²SCAN single point with density of states, 2 runs (14 atoms, 9×9×9 k-mesh, 16×16×16 k-mesh for the density of states): 2.6 to 2.7 min each on 16 vCPUs (Intel Xeon).", "Of these, the runs added for the analysis of the shells (methods run: r²SCAN) used 43 vCPU-minutes.", "Of these, the runs added for the analysis of the Fermi level (methods run: r²SCAN) used 41 vCPU-minutes.", "A calculation may also rest on runs that weren't added for it."]}}